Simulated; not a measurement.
{"property": "XPS core-level shifts at a defect", "host": "4H-SiC", "formula": "SiC", "space_group": "P6_3mc", "defect": "B on a site of Si next to a vacancy of C", "symbol": "B_Si–v_C(-1)", "charge": -1, "series": ["Core-level shifts of the host's atoms around a guest on a site of Si next to a vacancy of C in 4H-SiC"], "method": "Every value is calculated by DFT, and not measured, in the plane-wave PAW program VASP 6.6.1. The cell has 160 sites, on a lattice from r²SCAN in our DFT code, with one mean-value k-point, a cutoff of 410 eV and the PAW files B_GW, C and Si_GW. The start is the lowest state of this charge in an earlier search of many sites, shapes and spins, in r²SCAN and HSE06. Its relaxation is in the meta-GGA r²SCAN, as a closed shell. That state's bonds, charges and core levels are used to choose at most three atoms, within 5.5 Å of the defect. On that structure, r²SCAN, the screened hybrid HSE06 and the GGA PBEsol give each one's binding energy as the difference of two total energies (ΔSCF), without and with a whole core hole. Its electron leaves the cell, the valence electrons relax, and the atoms and the other core electrons are held. The hole has no spin, and there is no spin–orbit coupling. Such an energy holds a constant of the PAW file, so only its shift is given, from a reference in the same supercell. Our own code aligns each cell with the perfect one by its far atoms' core levels, and takes out the potential of a charged defect's images, as Kumagai and Oba's point charges (Phys. Rev. B 89, 195205) in the crystal's calculated static permittivity. Bader charges are from critic2, with the smooth valence density summed in the whole density's basins, so they can differ from all-electron ones. The warm-ups start from neutral atoms' density, which in a charged cell draws a harmless warning from VASP's mixer (BRMIX).", "definitions": "A positive shift is to a higher binding energy. It's that between two peaks of one sample, with one Fermi level, in the limit of few defects. A defect that moves the Fermi level also moves all the peaks together, which isn't counted. A charged defect's own potential is counted, with no screening by free carriers or by a nearby defect of the other sign. The initial-state part is from the Kohn–Sham core level in the ground state, and the screening part is the rest, which is negative where the electrons screen the hole better than at the reference. The final state is the one that an SCF with a closed shell reached, and there are no satellites, widths or intensities. Few atoms lie beside a dilute defect, so a shift doesn't show that its peak could be seen. A small v is a vacancy.", "lab_check": "This method missed its lab check, whose mark was a mean miss of 25%. On 36 shifts of a host's atom with one or two known bonds changed, r²SCAN's mean miss was 0.63 eV, or 56% of the measured shifts' mean size (59% in HSE06 and 52% in PBEsol). Of the 34 that were measured at 0.3 eV or more, it gave 33 the right sign and 1 almost no shift, but it gave the smaller shift of Si–H in silicon the wrong sign. All are lines of O, C, Si, Ge or As, so no metal's line was checked, and none was measured at a lone defect in a bulk crystal. They are of the same bond at a surface, at an interface or in a film, where its strain, screening and charge differ. Our shift was too large in 13 of the 14 where our defect was charged (mostly O–H), and too small in 15 of the 22 where it was neutral. On 6 shifts between two forms of a guest, mostly in heavily doped or implanted samples, r²SCAN's mean miss was 2.55 eV (89%), with every sign right. Most of that miss is from two shifts in SiO₂ between forms of opposite charge, which it made about 2.5 times too large.", "known_error": "In our tests in r²SCAN, a cell about twice as large moved 35 shifts at 16 charged defects by a mean 0.02 eV (1.5% of their mean size) and at most 0.08, and 12 shifts at 6 neutral ones by a mean 0.04 eV (6%) and at most 0.15, at a deep defect in silicon. A cutoff of 600 eV with harder PAW files for the light elements moved 20 shifts by a mean 0.01 eV (0.7%). Like atoms' core levels in the perfect cells differ by up to 0.04 eV, and mostly by under 0.01, so a shift of under 0.1 eV means little. Searching 61 defects again, with three times the random moves, found a lower state at 7 of their 183 stable charges (4%).", "notes": ["Any electrons in the empty site are counted in its neighbours' Bader charges, and can be shared out unevenly among like atoms, so only their sum is reliable.", "In our test on one pair of gas molecules, the frozen core of this PAW file for B made the B 1s shift 7% larger than all-electron ΔSCF's in PySCF.", "In our tests on a few gas molecules, the frozen core of this PAW file for Si made Si 2p shifts about 10% larger than all-electron ΔSCF's in PySCF with bonds to F or Cl, and about 20% with bonds to O."], "lines": [{"line": "B 1s", "atom": "B1", "which": "the defect's own B", "neighbours_in_r²SCAN": "3 C at 1.63 to 1.64 Å", "Bader_charge_in_r²SCAN_e": 1.79, "against": "the line of B_Si(-1) in the same crystal", "no_value": {"r²SCAN": "With the core hole, a level was partly filled."}}, {"line": "C 1s", "atom": "C4", "which": "the C whose bonds the defect changes most, or one of several such, which is on or near a site of its own, 1.6 Å from the nearest part of the defect", "neighbours_in_r²SCAN": "1 B at 1.63 Å and 3 Si at 1.90 to 1.92 Å", "Bader_charge_in_r²SCAN_e": -2.62, "against": "the line of C on the same kind of site in the perfect crystal", "shift_eV": {"r²SCAN": -0.17, "HSE06": -0.17, "PBEsol": -0.18}, "shift_from_the_mean_line_of_all_its_sites_eV": {"r²SCAN": -0.2, "HSE06": -0.2, "PBEsol": -0.21}, "agreement_between_methods": "The three methods agree on the sign. They span 0.01 eV, or 6% of their mean size.", "parts_in_r²SCAN_eV": {"initial_state": -0.14, "screening": -0.03}, "alignment_and_images_included_in_r²SCAN_eV": -0.43, "reference_sites_in_r²SCAN": [{"is_this_atom's": true, "share": 0.5, "neighbours": "4 Si at 1.88 to 1.90 Å", "Bader_charge_e": -2.73, "shift_from_the_mean_eV": -0.03}, {"share": 0.5, "neighbours": "4 Si at 1.89 Å", "Bader_charge_e": -2.73, "shift_from_the_mean_eV": 0.03}]}, {"line": "Si 2p", "atom": "Si7", "which": "the Si whose bonds the defect changes most, or one of several such, which is on or near a site of its own, 1.9 Å from the nearest part of the defect", "neighbours_in_r²SCAN": "3 C at 1.88 to 1.94 Å", "Bader_charge_in_r²SCAN_e": 1.74, "against": "the line of Si on the same kind of site in the perfect crystal", "shift_eV": {"r²SCAN": -1.65, "HSE06": -1.66, "PBEsol": -1.44}, "shift_from_the_mean_line_of_all_its_sites_eV": {"r²SCAN": -1.63, "HSE06": -1.64, "PBEsol": -1.42}, "agreement_between_methods": "The three methods agree on the sign. They span 0.22 eV, or 14% of their mean size.", "parts_in_r²SCAN_eV": {"initial_state": -1.11, "screening": -0.54}, "alignment_and_images_included_in_r²SCAN_eV": -0.42, "reference_sites_in_r²SCAN": [{"share": 0.5, "neighbours": "4 C at 1.88 to 1.89 Å", "Bader_charge_e": 2.74, "shift_from_the_mean_eV": -0.02}, {"is_this_atom's": true, "share": 0.5, "neighbours": "4 C at 1.89 to 1.90 Å", "Bader_charge_e": 2.73, "shift_from_the_mean_eV": 0.02}]}], "structure_in_r²SCAN": {"shape": "One B lies 0.46 Å from a 4-fold site of Si, with 3 C at 1.63 to 1.64 Å. A 4-fold site of C is empty, 2.34 Å from the B. Of the host's other atoms, these have drawn together: Si–Si from 3.08 to 2.56 Å. The empty site of C is of kind 1 of 2, which has 4 Si at 1.88 to 1.90 Å in the perfect crystal. The site of Si that holds B is of kind 1 of 2, which has 4 C at 1.88 to 1.89 Å in the perfect crystal.", "largest_force_eV_per_Å": 0.02, "triplet_above_the_closed_shell_at_this_structure_and_k_point_eV": 0.86, "nearest_and_most_shifted_atoms": {"columns": "atom, x, y and z (Å from the defect's middle), Bader charge (e), and initial-state shift (eV; B 1s, C 1s and Si 2p) from its own site in the perfect crystal, or for one of the defect's own atoms from its reference", "rows": ["B1 0.002 1.105 0.390 +1.79 +0.53", "Si2 1.192 -1.976 0.171 +1.89 -0.14", "C3 -1.398 1.531 -0.325 -2.61 -0.08", "C4 1.403 1.539 -0.326 -2.62 -0.14", "C5 -0.006 0.710 1.986 -2.62 -0.06", "Si6 -1.357 -2.083 0.347 +1.87 -0.58", "Si7 0.096 -1.139 -2.274 +1.74 -1.11", "Si8 -0.006 2.467 2.743 +2.70 -0.16", "Si9 1.527 3.353 0.241 +2.72 -0.18", "Si10 -1.528 3.357 0.243 +2.71 -0.15", "C11 -2.933 -1.125 -0.365 -2.66 -0.02", "C12 2.947 -1.103 -0.396 -2.63 -0.23", "Si13 -2.987 0.657 0.249 +2.72 -0.31", "Si14 2.997 0.661 0.238 +2.71 -0.37", "C15 1.504 -1.971 2.111 -2.71 -0.48", "Si16 -1.479 1.540 -2.245 +2.71 -0.32", "C17 0.017 0.658 -2.931 -2.74 -0.43", "C18 -1.565 -2.007 2.208 -2.77 -0.57", "C19 1.588 -2.032 -3.000 -2.76 -0.62", "Si20 3.054 -1.114 -2.283 +2.72 -0.46", "Si21 1.558 -2.007 -4.840 +2.75 -0.47"]}, "references": {"B_Si(-1)": "One B lies on a 4-fold site of Si, with 4 C at 1.77 to 1.78 Å. The site of Si that holds B is of kind 2 of 2, which has 4 C at 1.89 to 1.90 Å in the perfect crystal."}, "primitive_cell_Å": ["3.0779 0.0000 0.0000", "-1.5390 2.6655 0.0000", "0.0000 0.0000 10.0772"], "supercell_matrix": [[0, 4, 0], [2, -1, -1], [-5, -2, 0]], "nearest_image_Å": 12.3}, "run_times": ["r²SCAN relaxation in VASP, with core levels and a triplet's single point, 2 runs (159 to 160 atoms): 277 to 347 s each on 16 vCPUs (AMD EPYC).", "r²SCAN relaxation of the perfect cell in VASP, with core levels and Bader charges (160 atoms): 369 s on 16 vCPUs (AMD EPYC).", "r²SCAN single point in VASP, and its Bader charges in critic2, 3 runs (159 to 160 atoms): 207 to 231 s each on 16 vCPUs (AMD EPYC, Intel Xeon).", "r²SCAN single points without a core hole and with each, in VASP, from a semilocal warm-up, 4 runs (159 to 160 atoms): 379 to 752 s each on 16 vCPUs (AMD EPYC, Intel Xeon).", "HSE06 single point without a core hole, in VASP, from a semilocal warm-up, 2 runs (159 to 160 atoms): 578 to 651 s each on 16 vCPUs (AMD EPYC).", "HSE06 single point with a core hole, in VASP, from a semilocal warm-up, 6 runs (159 to 160 atoms): 397 to 755 s each on 16 vCPUs (AMD EPYC).", "PBEsol single points without a core hole and with each, in VASP, from a semilocal warm-up, 3 runs (159 to 160 atoms): 191 to 429 s each on 16 vCPUs (AMD EPYC).", "PBEsol single point without a core hole, in VASP, from a semilocal warm-up (160 atoms): 72 s on 16 vCPUs (AMD EPYC)."]}